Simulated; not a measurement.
{"formula": "Mg5Ta3N8", "space_group": "R-3m", "property": "plasma frequency and Fermi velocity", "method": {"name": "r²SCAN", "program": "The DFT code and BoltzTraP2 26.3.1", "known_error": "In our tests on 28 metals, its plasma frequencies missed the measured ones by 13% in the median and were mostly too high, most of all in the magnets Fe and FeSn, at 1.7 and 2.6 times the measured."}, "notes": ["BoltzTraP2 interpolated the bands from 146 irreducible k-points. The sums over the Fermi surface are at 300 K, without spin–orbit coupling. The plasma frequency is Drude's, unscreened. All electrons are taken to have one mean free path λ, which isn't calculated. Correlations that make electrons heavier are left out."], "structure": {"cell": {"a": 6.152, "c": 15.166}, "sites": [["Mg", "3a", 0, 0, 0], ["Mg", "3b", 0, 0, 0.5], ["Mg", "9d", 0.5, 0, 0.5], ["Ta", "9e", 0.5, 0, 0], ["N", "6c", 0, 0, 0.2537], ["N", "18h", 0.1614, 0.8386, 0.5884]], "relaxed_in": "r²SCAN", "starting_structure": "a calculated one from the Alexandria database"}, "values": {"plasma_frequency_eV": 3.31, "rms_fermi_velocity_1e5_m_per_s": 5.31, "resistivity_times_mean_free_path_1e-16_ohm_m2": 24.2, "lowest_plasma_frequency_eV": 2.69, "highest_plasma_frequency_eV": 3.59, "resistivity_times_mean_free_path_along_best_axis_1e-16_ohm_m2": 21.5, "resistivity_times_mean_free_path_along_worst_axis_1e-16_ohm_m2": 32.4}, "ground_state": {"method": "r²SCAN", "program": "dft", "energy_above_hull_meV_per_atom": 36, "magnetic_order": "none"}, "notes_on_the_results": {"notes": ["The plasma frequency is 3.59 eV in the ab plane and 2.69 along c, with a root mean square of 3.31.", "The resistivity times λ is 21.5 × 10⁻¹⁶ Ω m² in the ab plane and 32.4 along c, with a harmonic mean of 24.2."]}, "run_times": {"this_property": ["r²SCAN single point with band energies, 3 runs (16 atoms, 320 k-points): from 7 s (bands at 49 k-points) to 14 s (bands at 320 k-points) on 16 vCPUs (AMD EPYC), summing to 30 s.", "BoltzTraP2, band interpolation and Boltzmann transport, 2 runs (16 atoms, 3 bands): 3 s (49 irreducible k-points) and 3 s (146 irreducible k-points) on 4 vCPUs (Intel Xeon).", "Together these used 8.4 vCPU-minutes."]}}